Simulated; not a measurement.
{"formula": "La6BO6N3", "space_group": "Cmcm", "property": "pair of antisites", "of": {"defect": "B and La on each other's sites", "charge": 0}, "method": {"name": "r²SCAN supercell, relaxed in a fixed cell", "program": "dft", "known_error": "It wasn't checked against measurement; in our tests larger cells changed it by up to 0.52 eV, and may change it by more where the two atoms aren't neighbours or leave their sites."}, "notes": ["Only the neutral defect was calculated, though in a crystal with a gap a charged one may cost less.", "An element's sites are numbered in the order in which the structure lists them.", "The remaining notes are on the crystal's structure and ground state.", "The gap in r²SCAN is typically 20 to 30% too narrow, by our tests."], "caution": "Some of these results are doubtful; see the notes after them.", "values": {"energy_to_exchange_two_nearby_atoms_eV": null}, "structure": {"cell": {"a": 3.671, "b": 25.01, "c": 10.969}, "sites": [["La", "4c", 0, 0.0479, 0.25], ["La", "4c", 0, 0.8009, 0.25], ["La", "8f", 0, 0.1872, 0.0689], ["La", "8f", 0, 0.4322, 0.0659], ["B", "4c", 0, 0.6406, 0.25], ["O", "4a", 0, 0, 0], ["O", "4c", 0, 0.4873, 0.25], ["O", "8f", 0, 0.1235, 0.6069], ["O", "8f", 0, 0.2827, 0.0916], ["N", "4c", 0, 0.6993, 0.25], ["N", "8f", 0, 0.389, 0.6341]], "relaxed_in": "r²SCAN", "starting_structure": "a measured one from the Crystallography Open Database"}, "ground_state": {"method": "r²SCAN", "program": "dft", "energy_above_hull_meV_per_atom": 0, "magnetic_order": "none"}, "notes_on_the_results": {"notes": ["Those differ slightly, which adds to the error of any difference between the runs, and can by itself fail a check.", "Its energy isn't settled. A pair that lies 0.65 eV above the cheapest fails a check. Of the 49 atoms over 5.2 Å away, it moves 1 by more than the 0.5 Å that is allowed. The largest such move is La's 0.55 Å, so the supercell may be too small for it, or the crystal unstable. In a supercell of 96 atoms that repeats every 11.0 Å, the calculation gave 9.50 eV for the exchange of B–La3 (5.97 Å). The swap is set against the supercell relaxed without it, which lies 0.02 eV under the undistorted crystal. A lone swap's energy in this crystal may be very different, so nothing here counts as a value. A learned potential (PET-OMat) gave DFT its first guess. B–La3 (2.95 Å), B–La2 (4.01 Å) and B–La1 (2.96 Å) don't count, since on relaxing one of the two atoms goes back to its own site. But the exchange of B–La3 (2.95 Å) then leaves another defect, with an atom of B 2.9 Å from the nearest B site. That takes only about 6.6 eV, on the relaxation's k-points and with no further check, so the crystal may disorder more easily than its swap suggests."]}, "run_times": {"this_property": ["The learned potential PET-OMat, relaxations of a supercell with an antisite pair, 2 runs (96 atoms): 2.0 min (4 defect positions) and 3.9 min (5 defect positions) on 16 vCPUs (AMD EPYC).", "r²SCAN relaxation in a fixed cell, 9 runs (96 atoms, 6 k-points): from 67 s (7 steps) to 3.6 min (25 steps) on 16 vCPUs (AMD EPYC), summing to 17 min.", "r²SCAN single point, 16 runs: from 28 s (32 atoms, 48 k-points) to 72 s (96 atoms, 6 k-points, spin-polarised) on 16 vCPUs (AMD EPYC), summing to 16 min.", "r²SCAN single point (32 atoms, 18 k-points): 33 s on 4 vCPUs (AMD EPYC).", "r²SCAN single point (96 atoms, 6 k-points, spin-polarised): 6.1 min on 16 vCPUs (AMD EPYC).", "Together these used 12 vCPU-hours.", "Its runs, timed or not, include those on the perfect crystal."]}}